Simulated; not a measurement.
{"formula": "PbAuF5", "space_group": "C2/c", "property": "refractive index and optical absorption", "method": {"name": "r²SCAN+rVV10 by independent particles, moved to HSE06's gap, without excitons, local fields, phonons or spin–orbit coupling", "program": "dft", "known_error": "In our tests on 54 crystals with direct gaps over 1.2 eV, it missed the refractive index measured below the gap by 3% on average, while Abbe numbers were about a quarter too high, and absorption near the edge was often only half the measured."}, "notes": ["Local fields would lower the index and the absorption most for light polarised perpendicular to its layers. In our tests on four layered semiconductors, that index less the one within the layers was 0.2 to 0.6 too high, so a large birefringence may be half the real one, and a small one many times too small or of the wrong sign. If p, d or f levels of Pb and Au form a band edge, spin–orbit coupling mixes them, which can brighten a weak or forbidden transition, though not one that parity forbids, and can shrink the spread between polarisations.", "The onsets share the error of HSE06's gap. In our tests on 150 semiconductors to which it gave 1 to 4 eV, HSE06 missed the measured gap by 0.3 eV on average, and was up to about 1 eV too narrow in ionic ones.", "In our tests on five halides of Tl or Pb, HSE06's gap with the coupling was 0.4 to 1.0 eV narrower than the measured one.", "The remaining notes are on the crystal's structure and ground state.", "In our tests on compounds of Rh, Ir, Pd, Pt or Au with oxygen or a halogen, the gap in r²SCAN+rVV10 was typically 30 to 50% narrower than HSE06's, which may itself be too wide."], "caution": "Some of these results are doubtful; see the notes after them.", "structure": {"cell": {"a": 7.277, "b": 10.111, "c": 6.421, "beta": 100.1}, "sites": [["Pb", "4e", 0, 0.3453, 0.25], ["Au", "4a", 0, 0, 0], ["F", "4b", 0, 0.5, 0], ["F", "8f", 0.1813, 0.1225, 0.146], ["F", "8f", 0.1514, 0.149, 0.6162]], "relaxed_in": "r²SCAN+rVV10", "starting_structure": "a calculated one from the Alexandria database"}, "values": {"refractive_index_at_long_wavelengths": 1.79, "electronic_permittivity": 3.2, "refractive_index_at_589_nm": 1.84, "refractive_index_at_589_nm_by_polarisation": {"at 27° from c": 1.68, "along b": 1.89, "at 37° from a": 1.95}, "birefringence_at_long_wavelengths": 0.21, "birefringence_at_589_nm": 0.264, "abbe_number": null, "onset_of_direct_absorption_at_1_per_μm_eV": 2.74, "onset_above_band_gap_eV": 0.02, "onset_of_direct_absorption_at_10_per_μm_eV": 6.01, "direct_absorption_at_589_nm_per_μm": 0, "efficiency_of_an_ideal_solar_cell_0.5_μm_thick_by_direct_absorption_percent": 7.7}, "ground_state": {"method": "r²SCAN+rVV10", "program": "dft", "energy_above_hull_meV_per_atom": 41, "magnetic_order": "none"}, "notes_on_the_results": {"notes": ["Every transition is moved up by 0.99 eV, which makes the least direct gap 2.72 eV, as in HSE06. That is also its band gap.", "The transition across r²SCAN+rVV10's least direct gap, at Γ, is weak: its Kane energy 2|p|²/m is 0.23 eV, as a mean over polarisations. No transition at that point up to 3.0 eV higher has a mean Kane energy of 1 eV.", "Some polarisation reaches 1 per μm at 2.72 eV, and at 3.29 eV all of them do, a spread of 0.58 eV. The first polarisation lies nearly perpendicular to the bc plane and the last at 17° from c, 83° apart.", "Up to 10 eV, the mean ε₂, smoothed by 0.1 eV, has peaks of 0.56 at 3.4 eV, 0.34 at 5.3 eV, 6.1 at 7.0 eV and 3.8 at 9.5 eV.", "The mean index rises by 0.0610 from 656 to 486 nm, for an Abbe number of 13.8, which doesn't count, since the crystal absorbs at or near those wavelengths.", "Sunlight (AM1.5G) offers 3.8 mA/cm² above the band gap of 2.72 eV, of which a film 500 nm thick on a mirror, with no reflection at its front, absorbs 3.5. With only the radiative loss of a perfect absorber with that gap, a film's efficiency would be 7.7%.", "Spin–orbit coupling, which is left out, widens the least direct gap by 0.11 eV, and may move the onsets by as much."]}, "run_times": {"this_property": ["HSE06 single point with band energies (14 atoms, 45 k-points, bands at 7 k-points): 55 s on 16 vCPUs (AMD EPYC).", "r²SCAN+rVV10 single point with independent-particle optics (14 atoms, 84 k-points, 116 bands, k·p interpolation between the k-points): 85 s on 4 vCPUs (Intel Xeon).", "r²SCAN+rVV10 single point with independent-particle optics (14 atoms, 84 k-points, 1 k-point for the optics, 22 empty bands): 22 s on 4 vCPUs (AMD EPYC).", "Together these used 22 vCPU-minutes."]}}